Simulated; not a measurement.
{"formula": "GdDyCCl2", "space_group": "P3m1", "property": "effective masses", "method": {"name": "r²SCAN+rVV10 without spin–orbit coupling or phonons, as the bare bands' conductivity masses, averaged over each edge's carriers at 300 K", "program": "Our DFT code and BoltzTraP2 26.3.1", "known_error": "We have no test on magnets, whose masses depend strongly on the functional."}, "notes": ["A carrier's mass is the harmonic mean over directions.", "The distance to the next band is the least at one k-point, among the states within 0.1 eV of the edge.", "A density-of-states mass is that of one band with both spins which would hold as many carriers.", "Spin–orbit coupling on its heavy atoms can change the masses markedly.", "Real 4f levels, which are left out, can lie within the gap, and then take the place of a band edge.", "The moments are held in their order, which a real crystal may have lost at 300 K. Another order, even of nearly the same energy, can halve or double a heavy mass.", "The remaining notes are on the crystal's structure and ground state.", "Dy is calculated as trivalent, with its 4f electrons held in the core, so their moment and levels are left out. Its PAW file is pslibrary's, regenerated with an added f projector that was set by agreement with VASP.", "Dy is really divalent in salts such as its diiodide, but is held trivalent here. So this crystal may really lie above a mixture that holds Dy²⁺.", "r²SCAN+rVV10 can choose the wrong magnetic order, or give one to a crystal that really has none."], "caution": "Some of these results are doubtful; see the notes after them.", "structure": {"cell": {"a": 3.717, "c": 9.188}, "sites": [["Gd", "1a", 0, 0, 0], ["Dy", "1b", "1/3", "2/3", 0.2953], ["C", "1c", "2/3", "1/3", 0.1494], ["Cl", "1a", 0, 0, 0.482], ["Cl", "1b", "1/3", "2/3", 0.8076]], "relaxed_in": "r²SCAN+rVV10", "starting_structure": "a calculated one from the Open Quantum Materials Database"}, "values": {"electron_mass_mₑ": 0.43, "electron_masses_by_direction_mₑ": {"in the ab plane": 0.31, "along c": 1.9}, "electron_density_of_states_mass_mₑ": 0.86, "effective_density_of_conduction_states_at_300_K_per_cm3": 2e+19, "conduction_bottom_at": "M", "distance_to_the_next_conduction_band_of_its_spin_eV": 3.46, "distance_to_the_conduction_bottom_of_the_other_spin_eV": 0.36, "hole_mass_mₑ": 1.4, "hole_masses_by_direction_mₑ": {"in the ab plane": 0.93, "along c": 42}, "hole_density_of_states_mass_mₑ": 6.0, "effective_density_of_valence_states_at_300_K_per_cm3": 3.7e+20, "valence_top_at": "L", "distance_to_the_next_valence_band_of_its_spin_eV": 0.0, "distance_to_the_valence_top_of_the_other_spin_eV": 0.07}, "ground_state": {"method": "r²SCAN+rVV10", "program": "our DFT code", "energy_above_hull_meV_per_atom": 9, "magnetic_order_without_the_4f_moments_of_Dy": "ferromagnetic", "kind_of_order_is_decided_in_this_method": false}, "notes_on_the_results": {"notes": ["HSE06 puts the valence top at Γ, so the holes' masses may differ from these.", "The remaining notes are on the crystal's structure and ground state.", "The magnetic order is undecided, since the lowest states are too close to rank with confidence.", "The gap depends on the order: in r²SCAN+rVV10 and on the same k-points, another state, with opposed spins and no net moment, has a gap that is 0.06 eV wider.", "At its size, the gap in r²SCAN+rVV10 is typically 20 to 40% too narrow, by our tests, and can be under half the real one."]}, "run_times": {"this_property": ["Our DFT code, r²SCAN+rVV10 single point with band energies, 5 runs (5 atoms, 576 k-points, spin-polarised): from 14 s (bands at 249 k-points) to 23 s (bands at 320 k-points) on 16 vCPUs (Intel Xeon), summing to 87 s.", "BoltzTraP2, band interpolation and Boltzmann transport (5 atoms, 6 bands, 534 irreducible k-points): 14 s on 4 vCPUs (AMD EPYC).", "Together these used 24 vCPU-minutes."]}}